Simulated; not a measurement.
{"formula": "Ca9Sn5", "space_group": "R-3", "property": "electric field gradients and quadrupole couplings", "method": {"name": "r²SCAN", "program": "dft", "known_error": "In our tests on 74 crystals, 83 quadrupole couplings of various elements lay typically 10% from the measured ones, and within 25% four times in five, though small ones can be far off."}, "notes": ["The gradients are for atoms at rest. Vzz is the tensor's principal value of largest size. A coupling is the size of eQVzz/h, for the isotope's tabulated quadrupole moment Q (Stone, IAEA, INDC(NDS)-0833, 2021). A site's number counts its element's sites in the structure's order.", "Spin–orbit coupling is left out, which can move the gradients at and beside Sn. In our tests it moved some heavy elements' by next to nothing, and Bi's in Bi₂Se₃ by over half."], "caution": "The crystal's structure or ground state is in some doubt; see the notes after the results.", "values": {"sites": {"Ca1": {"Vzz_1e21_V_per_m2": 1.51, "asymmetry": 0.24, "Vzz_axis": "at right angles to c (towards a neighbouring Sn)", "isotope": "43Ca", "quadrupole_coupling_size_MHz": 1.49, "highest_NQR_line_MHz": 0.317}, "Ca2": {"Vzz_1e21_V_per_m2": -1.69, "asymmetry": 0.48, "Vzz_axis": "at 28° to its shortest bond (to Sn)", "isotope": "43Ca", "quadrupole_coupling_size_MHz": 1.67, "highest_NQR_line_MHz": 0.35}, "Ca3": {"Vzz_1e21_V_per_m2": -2.27, "asymmetry": 0.37, "Vzz_axis": "at 30° to its shortest bond (to Sn)", "isotope": "43Ca", "quadrupole_coupling_size_MHz": 2.24, "highest_NQR_line_MHz": 0.474}, "Sn1": {"Vzz_1e21_V_per_m2": 26.8, "asymmetry": 0.0}, "Sn2": {"Vzz_1e21_V_per_m2": 24.8, "asymmetry": 0.0}, "Sn3": {"Vzz_1e21_V_per_m2": -7.26, "asymmetry": 0.47}}}, "structure": {"cell": {"a": 14.704, "c": 14.398}, "sites": [["Ca", "18f", 0.062, 0.204, 0.2541], ["Ca", "18f", 0.0738, 0.2356, 0.9241], ["Ca", "18f", 0.0759, 0.2387, 0.5702], ["Sn", "6c", 0, 0, 0.1072], ["Sn", "6c", 0, 0, 0.3947], ["Sn", "18f", 0.0037, 0.328, 0.748]], "relaxed_in": "r²SCAN", "starting_structure": "a guess, made by putting other elements into another crystal's structure, and relaxing or resizing it with learned potentials"}, "ground_state": {"method": "r²SCAN", "program": "dft", "energy_above_hull_meV_per_atom": 14, "magnetic_order": "none"}, "notes_on_the_results": {"notes": ["The remaining notes are on the crystal's structure and ground state.", "The ground state's band edges weren't searched for again with spin–orbit coupling, so its gap with that may be too wide.", "In r²SCAN, a gap as narrow as this crystal's is often half the real one, or less."]}, "run_times": {"this_property": ["r²SCAN single point with electric field gradients (28 atoms, 54 k-points): 36 s on 16 vCPUs (Intel Xeon)."]}}